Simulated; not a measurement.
{"formula": "AgIn(SO4)2", "space_group": "R-3", "property": "refractive index and optical absorption", "method": {"name": "r²SCAN by independent particles, moved to HSE06's gap, without excitons, local fields, phonons or spin–orbit coupling", "program": "dft", "known_error": "In our tests on 54 crystals with direct gaps over 1.2 eV, it missed the refractive index measured below the gap by 3% on average, while Abbe numbers were about a quarter too high, and absorption near the edge was often only half the measured."}, "notes": ["The remaining notes are on the crystal's structure and ground state.", "r²SCAN puts Cu's and Ag's filled d levels too high, so such a compound's gap is typically 0.8 to 1.5 eV too narrow, and can close."], "caution": "Some of these results are doubtful; see the notes after them.", "values": {"refractive_index_at_long_wavelengths": 1.71, "electronic_permittivity": 2.93, "refractive_index_at_589_nm": 1.73, "refractive_index_at_589_nm_by_polarisation": {"across c": 1.72, "along c": 1.74}, "birefringence_at_long_wavelengths": 0.017, "birefringence_at_589_nm": 0.019, "abbe_number": 66, "onset_of_direct_absorption_at_1_per_μm_eV": 5.84, "onset_above_band_gap_eV": 0.93, "onset_of_direct_absorption_at_10_per_μm_eV": 7.1, "direct_absorption_at_589_nm_per_μm": 0, "efficiency_of_an_ideal_solar_cell_0.5_μm_thick_by_direct_absorption_percent": 0.0}, "structure": {"cell": {"a": 4.848, "c": 21.755}, "sites": [["Ag", "3a", 0, 0, 0], ["In", "3b", 0, 0, 0.5], ["S", "6c", 0, 0, 0.2496], ["O", "6c", 0, 0, 0.3162], ["O", "18f", 0.0045, 0.291, 0.2258]], "relaxed_in": "r²SCAN", "starting_structure": "a calculated one from the Alexandria database"}, "ground_state": {"method": "r²SCAN", "program": "dft", "energy_above_hull_meV_per_atom": 14, "magnetic_order": "none"}, "notes_on_the_results": {"notes": ["Every transition is moved up by 1.42 eV, which makes the least direct gap 4.95 eV, as in HSE06. The band gap in HSE06 is 4.91 eV, and without phonons nothing is absorbed between the two.", "The transition across r²SCAN's least direct gap, at Γ, is forbidden or nearly so: its Kane energy 2|p|²/m is under 0.01 eV. The first transition at that point whose mean Kane energy is 1 eV or more lies 2.36 eV higher.", "Direct absorption that is under 1 per μm, but can still matter in a thick piece, begins at the least direct gap of 4.95 eV.", "Some polarisation reaches 1 per μm at 5.78 eV, and at 5.95 eV all of them do, a spread of 0.17 eV. By axis, it is first reached at 5.78 eV across c and 5.95 eV along c.", "Up to 12 eV, the mean ε₂, smoothed by 0.1 eV, has peaks of 2.1 at 7.9 eV and 3.3 at 10.9 eV.", "Spin–orbit coupling, which is left out, narrows the least direct gap by 0.14 eV, and may move the onsets by as much.", "The onsets share the error of HSE06's gap. In our tests on crystals other than halides to which it gave 4 to 6 eV, HSE06 missed 14 measured band gaps by 0.4 eV on average, nearly always too narrow, and 28 edges of absorption by as much, either way."]}, "run_times": {"this_property": ["HSE06 single point with band energies (12 atoms, 32 k-points, bands at 1 k-point): 11 s on 16 vCPUs (AMD EPYC).", "r²SCAN single point with independent-particle optics (12 atoms, 108 k-points, 80 bands, k·p interpolation between the k-points): 23 s on 4 vCPUs (AMD EPYC).", "r²SCAN single point with independent-particle optics (12 atoms, 108 k-points, 1 k-point for the optics, 21 empty bands): 9 s on 4 vCPUs (AMD EPYC).", "Together these used 5.1 vCPU-minutes."]}}